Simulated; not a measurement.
{"formula": "AgBiSnS3", "space_group": "P2_1/m", "property": "relaxed structure and formation energy", "method": {"name": "r²SCAN+rVV10", "program": "dft"}, "notes": ["The values with spin–orbit coupling rest on a further run, with no atom moved. All the others leave it out. In our tests on four compounds of Pb, formation energies lay 0.12 eV per atom below measured enthalpies on average without the coupling, and 0.03 below with it.", "The hull is built from a list of measured and predicted phases of these elements, in the same method. Most of those were relaxed by a learned potential and then loosely by DFT, which in a few left the potential's cell as it was.", "In our tests the cohesive energies of 22 transition metals missed by 0.4 eV per atom on average, and a compound carries its elements' errors in proportion.", "Without spin–orbit coupling, which lowers free atoms of Tl, Pb, Bi and Po, the cohesive energy is too high.", "A label such as S1 counts that element's sites, in the structure's order.", "Our list of phases has no other structure of this formula, so none was compared.", "r²SCAN+rVV10 puts Cu's and Ag's filled d levels too high, so such a compound's gap is typically 0.6 to 1.1 eV too narrow, and can close.", "With spin–orbit coupling a gap in r²SCAN+rVV10 is usually too narrow, so it needn't be nearer the real one than the gap without."], "structure": {"cell": {"a": 8.825, "b": 3.921, "c": 8.514, "beta": 98.43}, "sites": [["Ag", "2e", 0.1026, 0.25, 0.0695], ["Bi", "2e", 0.6408, 0.25, 0.6802], ["Sn", "2e", 0.7696, 0.25, 0.2168], ["S", "2e", 0.336, 0.25, 0.581], ["S", "2e", 0.3904, 0.25, 0.1118], ["S", "2e", 0.9998, 0.25, 0.7562]], "relaxed_in": "r²SCAN+rVV10", "before_relaxation": {"source": "a calculated one from the Alexandria database", "space_group": "P2_1/m", "cell": {"a": 8.573, "b": 3.959, "c": 9.239, "beta": 96.11}, "sites": [["Ag", "2e", 0.1268, 0.25, 0.0393], ["Bi", "2e", 0.6406, 0.25, 0.6683], ["Sn", "2e", 0.7764, 0.25, 0.2298], ["S", "2e", 0.326, 0.25, 0.5741], ["S", "2e", 0.4083, 0.25, 0.142], ["S", "2e", 0.9904, 0.25, 0.778]]}}, "values": {"formation_energy_eV_per_atom": -0.295, "energy_above_hull_meV_per_atom": 111, "cohesive_energy_eV_per_atom": 3.36, "band_gap_eV": 1.17, "gap_is_direct": false, "least_direct_gap_eV": 1.22, "density_g_per_cm3": 6.06, "volume_Å3_per_atom": 24.28, "magnetic_order": "none", "formation_energy_with_spin_orbit_eV_per_atom": -0.24, "band_gap_with_spin_orbit_eV": 0.93, "least_direct_gap_with_spin_orbit_eV": 0.93, "dimensions_of_bonding": 3, "is_polar": false, "nearest_neighbours_Å": {"Ag–S": 2.51, "Bi–S": 2.68, "Sn–S": 2.81}, "neighbours": {"Ag": "4 S (1 at 2.51 and 3 at 2.69 Å), 2 Ag at 2.81 Å and 3 Sn (1 at 3.36 and 2 at 3.44 Å) [AgS₄ tetrahedron, angles 93 to 117°]", "Bi": "6 S at 2.68 to 3.14 Å", "Sn": "5 S (2 at 2.81, 2 at 2.85 and 1 at 3.33 Å) and 3 Ag (1 at 3.36 and 2 at 3.44 Å) [2 more S at 3.54 Å]", "S1": "3 Bi (1 at 2.70 and 2 at 2.99 Å) and 2 Sn at 2.85 Å", "S2": "1 Ag at 2.51 Å, 2 Bi at 2.68 Å and 1 Sn at 3.33 Å", "S3": "3 Ag at 2.69 Å, 2 Sn at 2.81 Å and 1 Bi at 3.14 Å"}, "shortest_distances_of_other_pairs_Å": {"Ag–Bi": 3.48, "Bi–Bi": 3.92, "Sn–Sn": 3.92}, "lowest_mixture_of_other_formulas": [{"formula": "Bi2S3", "space_group": "Pnma", "share_of_atoms": 0.417, "formation_energy_eV_per_atom": -0.454, "structure_is_from": "the Materials Project"}, {"formula": "Sn2S3", "space_group": "Pnma", "share_of_atoms": 0.417, "formation_energy_eV_per_atom": -0.523, "structure_is_from": "the Materials Project"}, {"formula": "Ag", "share_of_atoms": 0.167}], "energy_above_that_mixture_meV_per_atom": 111}, "notes_on_the_results": {"notes": ["DFT reaches this structure both by itself and after a learned potential has taken the relaxation's first steps. No distortion of lower symmetry was looked for, except any that an order of spins or orbitals brings, so the crystal may be unstable against one.", "Through its 4 S, Ag shares edges with 2 Ag, 2 Bi and 1 Sn, and corners with 2 Ag (Ag–S–Ag 93°), 1 Bi and 5 Sn. Through its 6 S, Bi shares edges with 2 Ag, 4 Bi and 3 Sn, and corners with 1 Ag and 4 Sn. Through its 5 S, Sn shares edges with 1 Ag, 3 Bi and 2 Sn, and corners with 5 Ag and 4 Bi.", "The formation energy is relative to fcc Ag, rhombohedral Bi, grey Sn and orthorhombic S₈.", "No moments survive from a start with parallel spins.", "The band gap is indirect, from a point near k = (0.5, 0.08, 0) to a point near k = (0.32, 0.39, 0.24). The least direct gap lies at a point near k = (0.5, 0.08, 0). Here k is in the reciprocal axes of the conventional cell."], "on_the_method": {"known_error": "On compounds with a large volume per atom in our tests, it missed measured formation enthalpies by 0.06 eV per atom and volumes by 1.7% on average. Its competing phases and elements may have used any of our builds. Put on one zero, their energies agreed within 0.13 meV per atom in nine of ten, but about one magnetic run in fifty ended in another state."}}, "run_times": {"relaxation_and_ground_state": ["The learned potential PET-MAD, first guess at the structure, which DFT may not use (12 atoms): 20 s on 4 vCPUs (AMD EPYC).", "r²SCAN+rVV10 single point, 3 runs (12 atoms): from 7 s (24 k-points) to 18 s (36 k-points, spin-polarised) on 4 vCPUs (AMD EPYC), summing to 43 s.", "r²SCAN+rVV10 relaxation, 5 runs (12 atoms): from 9 s (150 k-points, 2 steps) to 15 s (36 k-points, 14 steps) on 16 vCPUs (AMD EPYC), summing to 63 s.", "r²SCAN+rVV10 single point with band energies, 2 runs (12 atoms, 36 k-points): 7 s (bands at 31 k-points) and 10 s (bands at 93 k-points) on 16 vCPUs (AMD EPYC).", "r²SCAN+rVV10 single point with band energies, 2 runs (12 atoms, 36 k-points): 12 s (bands at 15 k-points) and 16 s (bands at 26 k-points) on 4 vCPUs (AMD EPYC).", "r²SCAN+rVV10+SOC single point with band energies, 2 runs (12 atoms, 24 k-points): 14 s (bands at 15 k-points) and 18 s (with a search for the band edges over many further k-points) on 16 vCPUs (AMD EPYC).", "Together these used 36 vCPU-minutes."]}}